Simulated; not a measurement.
{"formula": "GaHI4", "space_group": "P-1", "property": "relaxed structure and formation energy", "method": {"name": "r²SCAN+rVV10", "program": "our DFT code", "known_error": "On molecular and organic crystals with hydrogen in our tests, none with a Hubbard U, it put 14 formation energies 0.1 eV per atom below their measured enthalpies, and made volumes 5% too small, on average. Its competing phases and elements may have used any of our builds. Put on one zero, their energies agreed within 0.13 meV per atom in nine of ten, but about one magnetic run in fifty ended in another state."}, "notes": ["The values with spin–orbit coupling rest on a further run, with no atom moved. All the others leave it out. In our tests on six compounds, our DFT code and VASP differed by 0.01 eV per atom on average in the coupling's effect on the formation energy.", "The hull is built from a list of measured and predicted phases of these elements, in the same method. Most of those were relaxed by a learned potential and then loosely by DFT, which in a few left the potential's cell as it was.", "A label such as I1 counts that element's sites, in the structure's order.", "The formation energy is relative to α-Ga, H₂ molecules and solid I₂.", "Our list of phases has no other structure of this formula, so none was compared.", "The gap of a halide in r²SCAN+rVV10 is typically 25 to 35% too narrow, by our tests.", "With spin–orbit coupling a gap in r²SCAN+rVV10 is usually too narrow, so it needn't be nearer the real one than the gap without."], "caution": "Some of these results are doubtful; see the notes after them.", "structure": {"cell": {"a": 5.873, "b": 7.293, "c": 11.403, "alpha": 75.92, "beta": 71.97, "gamma": 67.15}, "sites": [["Ga", "2i", 0.2832, 0.2174, 0.2422], ["H", "2i", 0.3473, 0.5759, 0.6951], ["I", "2i", 0.1455, 0.9145, 0.3184], ["I", "2i", 0.1155, 0.4616, 0.8024], ["I", "2i", 0.3944, 0.3066, 0.4228], ["I", "2i", 0.6435, 0.1849, 0.0522]], "relaxed_in": "r²SCAN+rVV10", "before_relaxation": {"source": "a calculated one from the Alexandria database", "space_group": "P-1", "cell": {"a": 6.24, "b": 7.6, "c": 13.505, "alpha": 76.43, "beta": 83.14, "gamma": 68.26}, "sites": [["Ga", "2i", 0.162, 0.2583, 0.262], ["H", "2i", 0.4289, 0.5686, 0.6749], ["I", "2i", 0.0842, 0.9458, 0.325], ["I", "2i", 0.2406, 0.439, 0.754], ["I", "2i", 0.3664, 0.3078, 0.4112], ["I", "2i", 0.3865, 0.296, 0.0953]]}}, "values": {"formation_energy_eV_per_atom": -0.35, "energy_above_hull_meV_per_atom": 13, "cohesive_energy_eV_per_atom": 2.21, "band_gap_eV": 2.59, "gap_is_direct": false, "least_direct_gap_eV": 2.7, "density_g_per_cm3": 4.53, "volume_Å3_per_atom": 35.31, "magnetic_order": "none", "formation_energy_with_spin_orbit_eV_per_atom": -0.338, "band_gap_with_spin_orbit_eV": 2.29, "least_direct_gap_with_spin_orbit_eV": 2.46, "dimensions_of_bonding": 1, "is_polar": false, "nearest_neighbours_Å": {"H–I": 1.84, "Ga–I": 2.5}, "neighbours": {"Ga": "4 I at 2.50 to 2.67 Å [GaI₄ tetrahedron, angles 103 to 114°]", "H": "2 I at 1.84 and 2.01 Å (179° apart)", "I1": "1 Ga at 2.51 Å", "I2": "1 H at 1.84 Å and 1 Ga at 2.67 Å", "I3": "1 H at 2.01 Å and 1 Ga at 2.63 Å", "I4": "1 Ga at 2.50 Å"}, "lowest_mixture_of_other_formulas": [{"formula": "GaI3", "space_group": "P2_1/c", "share_of_atoms": 0.667, "formation_energy_eV_per_atom": -0.543, "structure_is_from": "the Materials Project"}, {"formula": "H2", "space_group": "I4/mmm", "share_of_atoms": 0.167, "formation_energy_eV_per_atom": -0.004, "structure_is_from": "the Materials Project"}, {"formula": "I2", "share_of_atoms": 0.167}], "energy_above_that_mixture_meV_per_atom": 13}, "notes_on_the_results": {"notes": ["DFT reaches this structure both by itself and after a learned potential has taken the relaxation's first steps. No distortion of lower symmetry was looked for, except any that an order of spins or orbitals brings, so the crystal may be unstable against one.", "The crystal's relaxation moved far from the starting structure.", "The strongest bonds, judged by their lengths, form chains, and the shortest contact between those is H–I at 3.66 Å. Between atoms other than H it is I–I at 3.99 Å.", "No moments survive from a start with parallel spins.", "The band gap is indirect, from Γ to the zone-boundary point k = (0, 0.5, 0.5). The least direct gap lies at a point near k = (0.26, 0.32, −0.15). Here k is in the reciprocal axes of the conventional cell."]}, "run_times": {"relaxation_and_ground_state": ["The learned potential PET-MAD, first guess at the structure, which DFT may not use (12 atoms): 10 s on 4 vCPUs (AMD EPYC).", "Our DFT code, r²SCAN+rVV10 single point, 2 runs (12 atoms, spin-polarised): 9 s (24 k-points) and 14 s (18 k-points) on 16 vCPUs (Intel Xeon).", "Our DFT code, r²SCAN+rVV10 single point (12 atoms, 18 k-points): 21 s on 4 vCPUs (Intel Xeon).", "Our DFT code, r²SCAN+rVV10 relaxation, 5 runs (12 atoms): from 7 s (24 k-points, 2 steps) to 32 s (24 k-points, 16 steps) on 16 vCPUs (Intel Xeon), summing to 87 s.", "Our DFT code, r²SCAN+rVV10 single point with band energies, 4 runs (12 atoms, 24 k-points): from 11 s (bands at 15 k-points) to 23 s (bands at 45 k-points) on 16 vCPUs (Intel Xeon), summing to 68 s.", "Our DFT code, r²SCAN+rVV10+SOC single point with band energies, 2 runs (12 atoms, 18 k-points): 21 s (bands at 13 k-points) and 24 s (with a search for the band edges over many further k-points) on 16 vCPUs (Intel Xeon).", "Together these used 62 vCPU-minutes."]}}